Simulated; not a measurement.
{"formula": "Ba2InSbS5", "space_group": "Cmc2_1", "property": "band gap under pressure", "method": {"name": "r²SCAN+rVV10, from cells of slightly less and more volume with the shape and atoms relaxed, at 0 K", "program": "dft", "known_error": "In our tests of r²SCAN on nine mostly stiff crystals without moments, the gap's dE/d ln V was on average 1.0 eV from the measured one and its dE/dP 7 meV per GPa, though a soft crystal's error per GPa can be many times that."}, "notes": ["The slopes leave out spin–orbit coupling, which can change them.", "The remaining notes are on the crystal's structure and ground state.", "The gap in r²SCAN+rVV10 is typically 20 to 30% too narrow, by our tests."], "caution": "Some of these results are doubtful; see the notes after them.", "values": {"gap_slope_with_pressure_meV_per_GPa": -12.8, "gap_slope_with_log_volume_eV": 0.59, "least_direct_gap_slope_with_log_volume_eV": -0.34, "hydrostatic_bulk_modulus_GPa": 46.5}, "structure": {"cell": {"a": 4.148, "b": 18.252, "c": 12.728}, "sites": [["Ba", "4a", 0, 0.1127, 0], ["Ba", "4a", 0, 0.131, 0.3808], ["In", "4a", 0, 0.4413, 0.2404], ["Sb", "4a", 0, 0.2189, 0.6664], ["S", "4a", 0, 0.0419, 0.6339], ["S", "4a", 0, 0.2833, 0.0289], ["S", "4a", 0, 0.3131, 0.3197], ["S", "4a", 0, 0.3528, 0.6877], ["S", "4a", 0, 0.4959, 0.909]], "relaxed_in": "r²SCAN+rVV10", "starting_structure": "a calculated one from the Alexandria database"}, "ground_state": {"method": "r²SCAN+rVV10", "program": "dft", "energy_above_hull_meV_per_atom": 10, "band_gap_eV": 1.48, "band_gap_with_spin_orbit_eV": 1.47, "magnetic_order": "none"}, "notes_on_the_results": {"notes": ["With 2% less and more volume (steps of 0.02 in ln V), and the shape and atoms relaxed, the pressure changes by +0.97 and −0.89 GPa, which is a bulk modulus of 46.5 GPa. Each 1% of volume changes a by 0.20%, b by 0.41% and c by 0.38%.", "The r²SCAN+rVV10 gap changes by −12 meV when squeezed and by +12 meV when stretched, so dE/d ln V is 0.59 eV and dE/dP is −12.8 meV per GPa.", "The least direct gap changes by +7 meV when squeezed and by −7 meV when stretched, so its dE/d ln V is −0.34 eV and its dE/dP is 7.3 meV per GPa.", "A small strain leads to a lower energy, so the structure may be unstable, and these results are for it with its symmetry kept.", "A slope of under 1 eV in the volume is within the method's error, so even its sign is unsure."]}, "run_times": {"this_property": ["r²SCAN+rVV10 relaxation in a fixed cell, 6 runs (18 atoms, 80 k-points): from 23 s (3 steps) to 37 s (6 steps) on 16 vCPUs (AMD EPYC), summing to 3.0 min.", "r²SCAN+rVV10 single point with band energies, 3 runs (18 atoms, 20 k-points, bands at 57 k-points): 20 to 21 s each on 16 vCPUs (AMD EPYC), summing to 61 s.", "Together these used 65 vCPU-minutes."]}}